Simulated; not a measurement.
{"formula": "C6H4Cl2CoN2", "space_group": "Pnma", "property": "Bader charges", "method": {"name": "r²SCAN+rVV10, with Bader's analysis of the density", "program": "our DFT code", "known_error": "In our tests on over 100 crystals, our DFT code's and VASP's mean charges of an element differed by 0.01 e in the median, and by about 0.3 e at most, in perchlorates, where our DFT code's match a calculation with all the electrons."}, "notes": ["Sites are numbered by element in the order of the structure's list, and are given only where an element's atoms differ by 0.05 e or more.", "A Bader charge is not an oxidation state: in a salt it's usually smaller, and in an alloy it also counts how the atoms share the space.", "Our own script averages the atoms' charges, and gives any maximum of the density on a bond between two like atoms of a non-metal or metalloid to those atoms.", "The remaining notes are on the crystal's structure and ground state.", "Without a U, the gap in r²SCAN+rVV10 of a compound with moments on an open d shell can be several times too narrow.", "r²SCAN+rVV10 can choose the wrong magnetic order, or give one to a crystal that really has none."], "caution": "The crystal's structure or ground state is in some doubt; see the notes after the results.", "values": {"mean_charges_e": {"Co": 1.25, "C": 0.36, "N": -1.29, "H": 0.13, "Cl": -0.66}, "charges_of_unlike_sites_e": {"C1": 0.58, "C2": 0.93, "C3": 0.08, "C4": 0.52, "C5": -0.01, "C6": 0.03, "N1": -1.24, "N2": -1.34}, "mean_basin_volumes_Å3": {"Co": 10.2, "C": 10.2, "N": 17.8, "H": 5.8, "Cl": 27.1}}, "structure": {"cell": {"a": 16.088, "b": 3.535, "c": 14.158}, "sites": [["Co", "4c", 0.0218, 0.25, 0.1115], ["C", "4c", 0.1145, 0.25, 0.2921], ["C", "4c", 0.167, 0.25, 0.4537], ["C", "4c", 0.1816, 0.25, 0.3545], ["C", "4c", 0.2035, 0.25, 0.1643], ["C", "4c", 0.2626, 0.25, 0.3186], ["C", "4c", 0.2731, 0.25, 0.2217], ["N", "4c", 0.1558, 0.25, 0.5343], ["N", "4c", 0.1257, 0.25, 0.1986], ["H", "4c", 0.0509, 0.25, 0.3174], ["H", "4c", 0.2094, 0.25, 0.0882], ["H", "4c", 0.3154, 0.25, 0.3659], ["H", "4c", 0.3342, 0.25, 0.1902], ["Cl", "4c", 0.0468, 0.25, 0.8065], ["Cl", "4c", 0.4121, 0.25, 0.5135]], "relaxed_in": "r²SCAN+rVV10", "starting_structure": "a measured one from the Crystallography Open Database"}, "ground_state": {"method": "r²SCAN+rVV10", "program": "our DFT code", "energy_above_hull_meV_per_atom": 253, "magnetic_order": "ferromagnetic", "kind_of_order_is_decided_in_this_method": false}, "notes_on_the_results": {"notes": ["The basins leave out 8% of the cell, where the density is under 0.001 electrons per bohr³.", "The remaining notes are on the crystal's structure and ground state.", "The crystal's relaxation moved far from the starting structure.", "The magnetic order is undecided, since the lowest states are too close to rank with confidence."]}, "run_times": {"this_property": ["Our DFT code, r²SCAN+rVV10 single point with Bader charges (60 atoms, 56 k-points, spin-polarised): 2.4 min on 16 vCPUs (AMD EPYC)."]}}